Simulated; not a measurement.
{"formula": "Rb2TaBr5Cl", "space_group": "I4mm", "property": "relaxed structure and formation energy", "method": {"name": "r²SCAN+rVV10", "program": "dft"}, "notes": ["A learned potential took the relaxation's first steps, and DFT finished it. No distortion of lower symmetry was looked for, except any that an order of spins or orbitals brings, so the crystal may be unstable against one.", "The values with spin–orbit coupling rest on a further run, with no atom moved and the spins started along c. All the others leave it out.", "The hull is built from a list of measured and predicted phases of these elements, in the same method. Most of those were relaxed by a learned potential and then loosely by DFT, which in a few left the potential's cell as it was.", "In our tests the cohesive energies of 22 transition metals missed by 0.4 eV per atom on average, and a compound carries its elements' errors in proportion.", "A label such as Br1 counts that element's sites, in the structure's order.", "The formation energy is relative to bcc Rb, bcc Ta, solid Br₂ and Cl₂ molecules.", "Our list of phases has no other structure of this formula, so none was compared.", "Its gap is called direct or indirect in the zone of the magnetic cell, which is twice as large as the crystal's primitive cell and folds its bands.", "Without a U, the gap in r²SCAN+rVV10 of a compound with moments on an open d shell can be several times too narrow.", "The magnetic orders were compared without spin–orbit coupling, which is strong on Ta, and can change which is lowest.", "r²SCAN+rVV10 can choose the wrong magnetic order, or give one to a crystal that really has none."], "structure": {"cell": {"a": 7.603, "c": 9.796}, "sites": [["Rb", "4b", 0, 0.5, 0], ["Ta", "2a", 0, 0, 0.2476], ["Br", "2a", 0, 0, 0.5052], ["Br", "8c", 0.2412, 0.2412, 0.2501], ["Cl", "2a", 0, 0, 0.0069]], "relaxed_in": "r²SCAN+rVV10", "before_relaxation": {"source": "a calculated one from the Alexandria database", "space_group": "I4mm", "cell": {"a": 7.714, "c": 10.52}, "sites": [["Rb", "4b", 0, 0.5, 0], ["Ta", "2a", 0, 0, 0.2487], ["Br", "2a", 0, 0, 0.4934], ["Br", "8c", 0.238, 0.238, 0.2499], ["Cl", "2a", 0, 0, 0.0208]]}}, "values": {"formation_energy_eV_per_atom": -1.593, "energy_above_hull_meV_per_atom": 0, "cohesive_energy_eV_per_atom": 3.67, "band_gap_eV": 0.45, "gap_is_direct": true, "least_direct_gap_eV": 0.45, "density_g_per_cm3": 4.61, "volume_Å3_per_atom": 31.46, "magnetic_order": "antiferromagnetic", "kind_of_order_is_decided_in_this_method": true, "net_moment_μB_per_formula_unit": 0.0, "formation_energy_with_spin_orbit_eV_per_atom": -1.591, "band_gap_with_spin_orbit_eV": 0.42, "dimensions_of_bonding": 3, "is_polar": true, "nearest_neighbours_Å": {"Ta–Cl": 2.36, "Ta–Br": 2.52, "Rb–Br": 3.64}, "neighbours": {"Rb": "10 Br (8 at 3.64 and 2 at 3.80 Å) and 2 Cl at 3.80 Å [RbBr₁₀Cl₂ cuboctahedron]", "Ta": "1 Cl at 2.36 Å and 5 Br (1 at 2.52 and 4 at 2.59 Å) [TaClBr₅ octahedron]", "Br1": "1 Ta at 2.52 Å and 4 Rb at 3.80 Å", "Br2": "1 Ta at 2.59 Å and 4 Rb at 3.64 Å", "Cl": "1 Ta at 2.36 Å and 4 Rb at 3.80 Å"}, "lowest_mixture_of_other_formulas": [{"formula": "Rb2TaBr6", "space_group": "C2/m", "share_of_atoms": 0.833, "formation_energy_eV_per_atom": -1.508, "structure_is_from": "OQMD"}, {"formula": "Rb2TaCl6", "space_group": "I4/mmm", "share_of_atoms": 0.167, "formation_energy_eV_per_atom": -1.995, "structure_is_by_analogy": true}], "energy_above_that_mixture_meV_per_atom": -3}, "notes_on_the_results": {"on_the_method": {"known_error": "On compounds with a large volume per atom in our tests, it missed measured formation enthalpies by 0.06 eV per atom and volumes by 1.7% on average. Its competing phases and elements may have used any of our builds. Put on one zero, their energies agreed within 0.13 meV per atom in nine of ten, but about one magnetic run in fifty ended in another state."}}, "run_times": {"relaxation_and_ground_state": ["The learned potential PET-MAD, first guess at the structure, which DFT may not use (9 atoms): 7 s on 4 vCPUs (AMD EPYC).", "r²SCAN+rVV10 single point, 10 runs: from 7 s (9 atoms, 75 k-points, light settings) to 16 s (9 atoms, 128 k-points, spin-polarised, light settings) on 4 vCPUs (Intel Xeon), summing to 2.2 min.", "r²SCAN+rVV10 single point, 4 runs (18 atoms, spin-polarised): from 7 s (32 k-points, light settings) to 14 s (64 k-points) on 16 vCPUs (Intel Xeon), summing to 39 s.", "r²SCAN+rVV10 relaxation (9 atoms, 75 k-points, spin-polarised, 6 steps): 12 s on 16 vCPUs (Intel Xeon).", "r²SCAN+rVV10 single point with band energies, 3 runs (18 atoms, spin-polarised): from 12 s (32 k-points, bands at 10 k-points) to 55 s (64 k-points, bands at 52 k-points) on 16 vCPUs (Intel Xeon), summing to 94 s.", "r²SCAN+rVV10+SOC single point with band energies (18 atoms, 32 k-points, bands at 10 k-points): 28 s on 16 vCPUs (Intel Xeon).", "Together these used 55 vCPU-minutes."]}}